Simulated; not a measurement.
{"formula": "Na2CeSb2S6", "space_group": "C2/m", "property": "point defect", "of": {"defect": "N on S's site", "site": ["S", "8j", 0.2408, 0.17, 0.7259]}, "method": {"name": "r²SCAN+rVV10 supercell at one k-point, searched from several starting structures in PBEsol, corrected for its size, and set against HSE06's band edges", "program": "VASP 6.6.1, with our DFT code for the band edges and the permittivity, and pydefect 0.10.1 for the correction", "known_error": "Twenty-four acceptors' levels were 0.26 eV from measured ones on average, and mostly too deep; formation energies were 0.5 eV off for Schottky and Frenkel pairs, nearly all in halides, and a like calculation of neutral oxygen vacancies was 0.8 eV off."}, "notes": ["Only the nearest neighbours are listed, so longer bonds may be left out.", "The remaining notes are on the crystal's structure and ground state.", "r²SCAN leaves the 4f electron of trivalent Ce at the Fermi level, which can make an insulator a metal. A partly filled 4f shell has several states in r²SCAN, and a calculation can end in one that is up to 0.1 eV per atom above the lowest.", "Without spin–orbit coupling, a narrow gap in r²SCAN+rVV10 of a compound of Sb, Te, Hg or Tl can be too wide as well as too narrow."], "caution": "Some of these results are doubtful; see the notes after them.", "values": {"host_band_gap_eV": 1.47, "stable_charges": [1, -1], "further_charges_may_be_stable": true, "transition_levels": [{"charges": "+1/-1", "above_valence_band_eV": 0.19, "below_conduction_band_eV": 1.28}], "formation_energy_with_fermi_level_at_valence_band_top_eV": {"+1": 3.11, "-1": 3.5}, "formation_energy_with_fermi_level_in_mid_gap_eV": 2.76, "growth_for_these_energies": {"favours_the_defect": "most", "chemical_potentials_from_elements_at_0_K_eV": {"N": -1.03, "S": -0.06}, "in_equilibrium_with": ["the phases into which the crystal would decompose, in its place", "N₂ gas at 1000 K and 1 bar", "solid CeS₂ from the Materials Project", "solid Ce₃S₅ (structure by analogy)"]}}, "structure": {"cell": {"a": 6.912, "b": 11.99, "c": 6.978, "beta": 109.97}, "sites": [["Na", "4g", 0, 0.1684, 0], ["Ce", "2c", 0, 0, 0.5], ["Sb", "4h", 0, 0.3308, 0.5], ["S", "4i", 0.2452, 0, 0.2719], ["S", "8j", 0.2408, 0.17, 0.7259]], "relaxed_in": "r²SCAN+rVV10", "starting_structure": "a calculated one from the Alexandria database"}, "ground_state": {"method": "r²SCAN+rVV10", "program": "our DFT code", "energy_above_hull_meV_per_atom": 65, "magnetic_order": "none"}, "notes_on_the_results": {"notes": ["Charges from +1 to −1 were calculated, in a supercell of 55 atoms whose images lie 11.4 Å apart. There, at one mean-value k-point, away from Γ, VASP relaxed ten defect structures with PBEsol, and then, with r²SCAN+rVV10, the best at each charge that the defect held. A relaxation stops, often at its first step in the second functional, once it is predicted to gain under 4 meV more in the first or 8 meV in the second, and that gain is counted. One that runs out of steps may have up to 50 meV left. The size correction (after Kumagai and Oba) uses a static permittivity of 8 to 81 by axis. Of two sites it is on the one that is lowest at a charge of −1, by 0.01 eV in PBEsol. Its other charges were started only there, and on another site its levels may differ.", "Aligned by the mean electrostatic potential, HSE06's valence-band top lies 0.17 eV below r²SCAN+rVV10's, and its conduction-band bottom 0.67 eV above r²SCAN+rVV10's, whose gap is 0.63 eV with the supercell's settings. These values leave out spin–orbit coupling, which narrows the ground state's gap by 0.10 eV. Unless it is said below, a deep level stays put while those edges move, so its depth changes by that edge's shift.", "The level (+1/−1) is where those two charges cross, but the charge 0 may be stable between them, since the search for a trapped hole found only one that has at most a quarter of its orbital on any one atom, and whose depth this method can't give. Such a carrier can still be a small polaron that one atom shares with its neighbours. By r²SCAN or r²SCAN+rVV10, with the self-interaction taken out, most that we examined had over two thirds of their orbital on seven atoms. The charge of +1 may not be stable at all, since the state at a charge of 0 may lie lower.", "At a charge of −1, it has 2 Sb at 2.15 Å and 1 Ce at 2.24 Å, where S had 2 Sb at 2.68 to 2.76 Å, 1 Ce at 2.76 Å and 2 Na at 2.88 to 2.93 Å (of which 2 Na are now 3.19 to 3.37 Å away), and lies 0.6 Å off the site. At a charge of +1, it has 2 Sb at 2.10 to 2.14 Å, 1 Ce at 2.30 Å and 1 Na at 3.06 Å, where S had 2 Sb at 2.68 to 2.76 Å, 1 Ce at 2.76 Å and 2 Na at 2.88 to 2.93 Å (of which 1 Na is now 3.71 Å away), and lies 0.7 Å off the site.", "These energies put the crystal 65 meV per atom above its competing phases of other formulas, so it is taken as level with them, which narrows the chemical potentials' range or fixes them.", "Much of the conduction-band bottom lies on Ce, whose 4f levels r²SCAN+rVV10 misplaces, so the defect's levels are less sure than usual.", "These further numbers aren't settled. A state at a charge of 0 isn't counted, since a carrier might trap itself more deeply. If it is counted, then by r²SCAN+rVV10's own states, at +1, 0 and −1, (0/−1) lies 0.03 eV inside the valence band. A carrier in a wide orbital is counted from its band edge there, and moves with it from r²SCAN to HSE06. The energy of a hole in a wide orbital depends on the cell. At its one k-point, the perfect crystal's highest filled level lies 0.09 eV below the valence-band top. At a charge of 0 the search for a trapped hole found one that is bound by 0.31 eV, but only 20% of it lies on its leading atom. The distortion that traps the hole costs 0.36 eV, so that its light would peak at 0.80 eV.", "N₂ is taken as no richer than at 1000 K and 1 bar, and all else is at 0 K. No growth is in equilibrium with so unstable a crystal. Its own atoms' chemical potentials are on average 0.07 eV higher than those that are used, and one element's may be many times that, which would shift the formation energies, but not the levels.", "The remaining notes are on the crystal's structure and ground state.", "Its Ce comes out tetravalent, with no moment, which is doubtful in a compound without N, O, F or Cl: in our tests Ce was trivalent in all 30 such compounds that had a gap and a measured structure, though most of their formulas ask for that. So the real crystal, if it exists, may have moments on Ce, and then a narrower gap or none, whatever the method's usual error."]}, "run_times": {"this_property": ["Our DFT code, r²SCAN single point, 2 runs (11 atoms): 11 s (36 k-points) and 69 s (160 k-points) on 4 vCPUs (Intel Xeon).", "Our DFT code, r²SCAN single point with band energies (11 atoms, 100 k-points, bands at 150 k-points): 18 s on 16 vCPUs (Intel Xeon).", "Our DFT code, r²SCAN single point with band energies, 2 runs (11 atoms): 17 s (80 k-points, bands at 4 k-points) and 19 s (100 k-points, bands at 20 k-points) on 4 vCPUs (Intel Xeon).", "Our DFT code, HSE06 single point (11 atoms, 4×4×4 k-mesh): 2.4 min on 16 vCPUs (Intel Xeon).", "Our DFT code, r²SCAN DFPT Γ-point phonons, permittivity and Born charges with their ground state (11 atoms, 160 k-points, 640-point k-mesh for the field's response in a reduced basis, 1,920-point k-mesh for the sum of the electric susceptibility): 36 min on 16 vCPUs (Intel Xeon).", "pydefect, finite-size charge corrections, 18 runs: 2 to 5 s each on 4 vCPUs, summing to 54 s.", "Its runs, timed or not, include those on the perfect crystal, and any on an element, but not those behind its hull of competing phases."]}}